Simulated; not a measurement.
{"formula": "Mg4Ga2Al", "space_group": "P-1", "property": "orbital make-up of the electronic states", "method": {"name": "r²SCAN, with Löwdin's projections of the states", "program": "our DFT code", "known_error": "In our tests on 61 crystals, our DFT code and VASP agreed within 0.05 eV on a centre and 1 point on a share nine times in ten, but another choice of orbitals often changes a share by 10 to 60% of itself, and typically moves a centre by 0.1 eV, or by 0.3 for an early metal's d and 0.7 for a metal's p."}, "notes": ["Our DFT code projects the states on free atoms' orbitals, made orthogonal by Löwdin's method, and our own script averages over energy, so counts and shares are approximate.", "A shell's centre is the mean energy of the middle 80% of its filled states, over all its element's atoms, and its marks are the means around their 10% and 90% points. Its count includes its share of the bonds, so a formally empty shell has one too.", "Energies are from the Fermi level, and states are counted down to −17 eV. A shell may have gaps between its marks, so its centre is a mean and needn't be a level. Weight in a distant band can pull a mark far out, and the centre too.", "Densities of states are of both spins, and are converged to about 5%, except beside narrow peaks and in dips. Those at the Fermi level are averaged over about 0.1 eV, so beside a steep edge they take in its tail."], "caution": "Some of these results are doubtful; see the notes after them.", "structure": {"cell": {"a": 5.763, "b": 6.662, "c": 8.59, "alpha": 86.85, "beta": 71.31, "gamma": 63.39}, "sites": [["Mg", "2i", 0.2334, 0.2641, 0.7662], ["Mg", "2i", 0.241, 0.759, 0.2581], ["Mg", "2i", 0.3153, 0.7112, 0.6385], ["Mg", "2i", 0.3243, 0.213, 0.1322], ["Ga", "1a", 0, 0, 0], ["Ga", "1g", 0, 0.5, 0.5], ["Ga", "2i", 0.2623, 0.5755, 0.9534], ["Al", "2i", 0.2612, 0.0758, 0.4556]], "relaxed_in": "r²SCAN", "starting_structure": "a calculated one from the Alexandria database"}, "values": {"filled_shells": {"Ga 4s": {"electrons_per_atom": 1.4, "centre_eV": -6.7, "lower_mark_eV": -9.4, "upper_mark_eV": -2.0}, "Ga 4p": {"electrons_per_atom": 3.1, "centre_eV": -3.17, "lower_mark_eV": -6.8, "upper_mark_eV": -0.8}, "Al 3p": {"electrons_per_atom": 3.1, "centre_eV": -3.24, "lower_mark_eV": -6.6, "upper_mark_eV": -0.8}}, "states_at_the_fermi_level_per_eV_per_atom": 0.35, "mean_states_per_eV_per_atom_in_ranges_from_the_fermi_level": {"−1.5 to 0 eV": 0.3, "−0.3 to 0 eV": 0.31, "0 to 0.3 eV": 0.38, "0 to 1.5 eV": 0.41}, "shares_at_the_fermi_level_percent": {"Ga 4p": 30, "Al 3p": 15, "Ga 4s": 10, "the rest": 45}, "states_at_the_fermi_level_per_eV_per_atom_of_its_element": {"Ga 4s": 0.12, "Ga 4p": 0.37, "Al 3p": 0.37}}, "ground_state": {"method": "r²SCAN", "program": "our DFT code", "energy_above_hull_meV_per_atom": 82, "magnetic_order": "none"}, "notes_on_the_results": {"notes": ["Within 1.5 eV of the Fermi level the density of states, per eV and atom and averaged over about 0.1 eV, is highest (0.43) at +1.00 eV. Within 1.5 eV of the Fermi level it is lowest (0.26) at −0.90 eV.", "The rest of the states lies in shells that aren't named, such as most elements' outer s, or in no orbital, as between the atoms. At the Fermi level it is so large that the named shells are a poor description. Most metals' empty p shells aren't projected on, so their neighbours' counts and shares take in part of that weight."]}, "run_times": {"this_property": ["Our DFT code, r²SCAN single point with density of states (14 atoms, 210 k-points, 1,144-point k-mesh for the density of states): 83 s on 16 vCPUs (AMD EPYC)."]}}